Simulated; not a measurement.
{"formula": "SrIrIn", "space_group": "Pnma", "property": "orbital make-up of the electronic states", "method": {"name": "r²SCAN, with Löwdin's projections of the states", "program": "our DFT code", "known_error": "In our tests on 61 crystals, our DFT code and VASP agreed within 0.05 eV on a centre and 1 point on a share nine times in ten, but another choice of orbitals often changes a share by 10 to 60% of itself, and typically moves a centre by 0.1 eV, or by 0.3 for an early metal's d and 0.7 for a metal's p."}, "notes": ["Our DFT code projects the states on free atoms' orbitals, made orthogonal by Löwdin's method, and our own script averages over energy, so counts and shares are approximate.", "A shell's centre is the mean energy of the middle 80% of its filled states, over all its element's atoms, and its marks are the means around their 10% and 90% points. Its count includes its share of the bonds, so a formally empty shell has one too.", "Energies are from the Fermi level, and states are counted down to −12 eV, or −17 for In 5s and In 5p. A shell may have gaps between its marks, so its centre is a mean and needn't be a level. Weight in a distant band can pull a mark far out, and the centre too.", "Densities of states are of both spins, and are converged to about 5%, except beside narrow peaks and in dips. Those at the Fermi level are averaged over about 0.1 eV, so beside a steep edge they take in its tail.", "The rest of the states lies in shells that aren't named, such as most elements' outer s, or in no orbital, as between the atoms. Most metals' empty p shells aren't projected on, so their neighbours' counts and shares take in part of that weight.", "The empty d shell of Sr is projected on for the shares, and not for the counts.", "The d shell of Sr is wide enough to take in part of the neighbours' states, so its weight at the Fermi level can be too high.", "These states are calculated without spin–orbit coupling, which would split In 5p and Ir 5d."], "caution": "The crystal's structure or ground state is in some doubt; see the notes after the results.", "structure": {"cell": {"a": 7.629, "b": 4.506, "c": 8.307}, "sites": [["Sr", "4c", 0.0211, 0.25, 0.1783], ["Ir", "4c", 0.2895, 0.25, 0.8844], ["In", "4c", 0.1518, 0.25, 0.5714]], "relaxed_in": "r²SCAN", "starting_structure": "a calculated one from the Alexandria database"}, "values": {"filled_shells": {"Ir 5d": {"electrons_per_atom": 8.5, "centre_eV": -1.88, "lower_mark_eV": -3.0, "upper_mark_eV": -1.1}, "In 5s": {"electrons_per_atom": 1.4, "centre_eV": -5.79, "lower_mark_eV": -7.5, "upper_mark_eV": -1.9}, "In 5p": {"electrons_per_atom": 2.1, "centre_eV": -2.79, "lower_mark_eV": -5.0, "upper_mark_eV": -0.8}}, "states_at_the_fermi_level_per_eV_per_atom": 0.42, "mean_states_per_eV_per_atom_in_ranges_from_the_fermi_level": {"−1.5 to 0 eV": 0.71, "−0.3 to 0 eV": 0.35, "0 to 0.3 eV": 0.55, "0 to 1.5 eV": 0.57}, "shares_at_the_fermi_level_percent": {"Ir 5d": 34, "In 5p": 28, "Sr 4d": 20, "In 5s": 5, "the rest": 13}, "states_at_the_fermi_level_per_eV_per_atom_of_its_element": {"Sr 4d": 0.25, "Ir 5d": 0.43, "In 5s": 0.057, "In 5p": 0.35}}, "ground_state": {"method": "r²SCAN", "program": "our DFT code", "energy_above_hull_meV_per_atom": 51, "magnetic_order": "none"}, "notes_on_the_results": {"notes": ["Within 1.5 eV of the Fermi level the density of states, per eV and atom and averaged over about 0.1 eV, is highest (3.42) at the lower end of that range. Within 1.5 eV of the Fermi level it is lowest (0.30) at −0.30 eV.", "The remaining notes are on the crystal's structure and ground state.", "Another structure of this formula, one built by analogy with a form of SrHgIn, in space group C2/m, lies 38 meV per atom below the crystal."]}, "run_times": {"this_property": ["Our DFT code, r²SCAN single point with density of states, 2 runs (12 atoms, 200 k-points, 1,080-point k-mesh for the density of states): 51 to 83 s each on 16 vCPUs (Intel Xeon).", "Of these, the runs added for the analysis of the shells (methods run: r²SCAN) used 14 vCPU-minutes.", "Of these, the runs added for the analysis of the Fermi level (methods run: r²SCAN) used 22 vCPU-minutes.", "A calculation may also rest on runs that weren't added for it."]}}